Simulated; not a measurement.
{"formula": "Cs2LiAcCl6", "space_group": "Fm-3m", "property": "relaxed structure and formation energy", "method": {"name": "r²SCAN+rVV10", "program": "dft", "known_error": "On compounds with a large volume per atom in our tests, it missed measured formation enthalpies by 0.06 eV per atom and volumes by 1.7% on average."}, "notes": ["A learned potential took the relaxation's first steps, and DFT finished it. No distortion of lower symmetry was looked for, except any that an order of spins or orbitals brings, so the crystal may be unstable against one.", "The values with spin–orbit coupling rest on a further run, with no atom moved. All the others leave it out.", "The hull is built from a list of measured and predicted phases of these elements, in the same method. Most of those were relaxed by a learned potential and then loosely by DFT, which in a few left the potential's cell as it was.", "The formation energy is relative to bcc Cs, bcc Li, fcc Ac and Cl₂ molecules.", "Our list of phases has no other structure of this formula, so none was compared.", "Actinium has no stable isotope, so this crystal is radioactive.", "The gap of a halide in r²SCAN+rVV10 is typically 25 to 35% too narrow, by our tests."], "structure": {"cell": {"a": 10.767}, "sites": [["Cs", "8c", 0.25, 0.25, 0.25], ["Li", "4a", 0, 0, 0], ["Ac", "4b", 0.5, 0.5, 0.5], ["Cl", "24e", 0.2362, 0, 0]], "relaxed_in": "r²SCAN+rVV10", "before_relaxation": {"source": "a guess, made by putting other elements into another crystal's structure, and relaxing or resizing it with learned potentials", "space_group": "Fm-3m", "cell": {"a": 10.817}, "sites": [["Cs", "8c", 0.25, 0.25, 0.25], ["Li", "4a", 0, 0, 0], ["Ac", "4b", 0.5, 0.5, 0.5], ["Cl", "24e", 0.2369, 0, 0]]}}, "values": {"formation_energy_eV_per_atom": -2.524, "energy_above_hull_meV_per_atom": 44, "cohesive_energy_eV_per_atom": 4.01, "band_gap_eV": 5.94, "gap_is_direct": true, "least_direct_gap_eV": 5.94, "density_g_per_cm3": 3.79, "volume_Å3_per_atom": 31.2, "magnetic_order": "none", "formation_energy_with_spin_orbit_eV_per_atom": -2.523, "band_gap_with_spin_orbit_eV": 5.91, "least_direct_gap_with_spin_orbit_eV": 5.91, "dimensions_of_bonding": 3, "is_polar": false, "nearest_neighbours_Å": {"Li–Cl": 2.54, "Ac–Cl": 2.84, "Cs–Cl": 3.81}, "neighbours": {"Cs": "12 Cl at 3.81 Å [CsCl₁₂ cuboctahedron]", "Li": "6 Cl at 2.54 Å [LiCl₆ octahedron]", "Ac": "6 Cl at 2.84 Å [AcCl₆ octahedron]", "Cl": "1 Li at 2.54 Å, 1 Ac at 2.84 Å and 4 Cs at 3.81 Å"}, "lowest_mixture_of_other_formulas": [{"formula": "Cs2AcCl5", "space_group": "Pnma", "share_of_atoms": 0.8, "formation_energy_eV_per_atom": -2.678, "structure_is_by_analogy": true}, {"formula": "LiCl", "space_group": "Fm-3m", "share_of_atoms": 0.2, "formation_energy_eV_per_atom": -2.126, "structure_is_from": "the Materials Project"}], "energy_above_that_mixture_meV_per_atom": 44}, "notes_on_the_results": {"notes": ["Through its 6 Cl, Li shares corners with 6 Ac. Through its 6 Cl, Ac shares corners with 6 Li. That count leaves out Cs.", "The relaxed crystal is itself among the listed phases, one built by analogy with a form of Cs₂LiSmCl₆.", "No moments survive from a start with parallel spins.", "The band gap is direct, at Γ."]}, "run_times": {"relaxation_and_ground_state": ["The learned potential PET-MAD, first guess at the structure, which DFT may not use (10 atoms): 6 s on 4 vCPUs (Intel Xeon).", "r²SCAN+rVV10 single point, 3 runs (10 atoms): from 22 s (5×5×5 k-mesh) to 37 s (3×3×3 k-mesh, spin-polarised) on 4 vCPUs (Intel Xeon), summing to 86 s.", "r²SCAN+rVV10 relaxation (10 atoms, 3×3×3 k-mesh, 5 steps): 86 s on 4 vCPUs (Intel Xeon).", "r²SCAN+rVV10 single point with band energies, 2 runs (10 atoms, 3×3×3 k-mesh): 22 s (bands at 20 k-points) and 27 s (bands at 2 k-points) on 4 vCPUs (Intel Xeon).", "r²SCAN+rVV10+SOC single point with band energies (10 atoms, 3×3×3 k-mesh, bands at 7 k-points): 38 s on 16 vCPUs (Intel Xeon).", "Together these used 25 vCPU-minutes."]}}